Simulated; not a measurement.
{"formula": "Ba2ZrO3", "space_group": "Immm", "property": "relaxed structure and formation energy", "method": {"name": "r²SCAN", "program": "dft", "known_error": "On oxides and halides in our tests, it missed measured formation enthalpies by 0.07 eV per atom and volumes by 1% on average. Its competing phases and elements may have used any of our builds. Put on one zero, their energies agreed within 0.13 meV per atom in nine of ten, but about one magnetic run in fifty ended in another state."}, "notes": ["A learned potential took the relaxation's first steps, and DFT finished it. No distortion of lower symmetry was looked for, except any that an order of spins or orbitals brings, so the crystal may be unstable against one.", "The hull is built from a list of measured and predicted phases of these elements, in the same method. Most of those were relaxed by a learned potential and then loosely by DFT, which in a few left the potential's cell as it was.", "In our tests the cohesive energies of 22 transition metals missed by 0.4 eV per atom on average, and a compound carries its elements' errors in proportion.", "A label such as O1 counts that element's sites, in the structure's order.", "The formation energy is relative to bcc Ba, ω-Zr (lower in r²SCAN than its usual form) and O₂ molecules.", "Our list of phases has no other structure of this formula, so none was compared."], "caution": "Some of these results are doubtful; see the notes after them.", "values": {"formation_energy_eV_per_atom": -2.876, "energy_above_hull_meV_per_atom": 121, "cohesive_energy_eV_per_atom": 5.92, "band_gap_eV": 0.0, "states_at_fermi_level_per_eV_per_atom": 0.12, "unenhanced_sommerfeld_coefficient_mJ_per_K2_per_mol_of_atoms": 0.29, "density_g_per_cm3": 5.97, "volume_Å3_per_atom": 19.18, "magnetic_order": "none", "dimensions_of_bonding": 3, "is_polar": false, "nearest_neighbours_Å": {"Zr–O": 2.09, "Ba–O": 2.74}, "neighbours": {"Ba": "7 O (1 at 2.74, 2 at 2.85 and 4 at 2.90 Å)", "Zr": "4 O (2 at 2.09 and 2 at 2.12 Å) [ZrO₄ square]", "O1": "2 Zr at 2.12 Å (180° apart) and 4 Ba at 2.85 Å", "O2": "1 Zr at 2.09 Å and 5 Ba (1 at 2.74 and 4 at 2.90 Å)"}, "shortest_distances_of_other_pairs_Å": {"Ba–Zr": 3.55, "Ba–Ba": 3.95, "Zr–Zr": 3.95}, "lowest_mixture_of_other_formulas": [{"formula": "BaZrO3", "space_group": "Pm-3m", "share_of_atoms": 0.833, "formation_energy_eV_per_atom": -3.596, "structure_is_from": "the Materials Project"}, {"formula": "Ba", "share_of_atoms": 0.167}], "energy_above_that_mixture_meV_per_atom": 121}, "structure": {"cell": {"a": 3.949, "b": 4.24, "c": 13.744}, "sites": [["Ba", "4i", 0, 0, 0.3508], ["Zr", "2a", 0, 0, 0], ["O", "2d", 0.5, 0, 0.5], ["O", "4i", 0, 0, 0.1518]], "relaxed_in": "r²SCAN", "before_relaxation": {"source": "a calculated one from the Alexandria database", "space_group": "Immm", "cell": {"a": 4.001, "b": 4.292, "c": 13.873}, "sites": [["Ba", "4i", 0, 0, 0.3516], ["Zr", "2a", 0, 0, 0], ["O", "2d", 0.5, 0, 0.5], ["O", "4i", 0, 0, 0.1519]]}}, "notes_on_the_results": {"notes": ["The states at the Fermi level are averaged over about 0.1 eV. Its bands overlap so little that this average may be what gives it most of them, so they and the Sommerfeld coefficient are only rough.", "Through its 7 O, Ba shares faces with 2 Ba, edges with 7 Ba and 4 Zr, and corners with 6 Ba and 1 Zr. Through its 4 O, Zr shares edges with 8 Ba, and corners with 2 Ba and 2 Zr (Zr–O–Zr 180°).", "No lower state came from starting with parallel or opposed spins.", "It has no gap, as the valence and conduction bands overlap, by at least 0.12 eV.", "Its bands, in r²SCAN, touch or overlap only slightly, and that functional can close a real gap."]}, "run_times": {"relaxation_and_ground_state": ["The learned potential PET-MAD, first guess at the structure, which DFT may not use (6 atoms): 11 s on 4 vCPUs (AMD EPYC).", "r²SCAN single point, 11 runs: from 6 s (6 atoms, 200 k-points, light settings) to 15 s (12 atoms, 100 k-points, spin-polarised, light settings) on 4 vCPUs (AMD EPYC), summing to 1.8 min.", "r²SCAN single point, 6 runs (12 atoms, spin-polarised, light settings): from 5 s (120 k-points) to 8 s (128 k-points) on 16 vCPUs (AMD EPYC), summing to 37 s.", "r²SCAN relaxation (6 atoms, 336 k-points, 5 steps): 18 s on 4 vCPUs (AMD EPYC).", "r²SCAN single point with band energies, 2 runs (6 atoms, 392 k-points): 12 s (bands at 306 k-points) and 13 s (bands at 1,131 k-points) on 16 vCPUs (AMD EPYC).", "r²SCAN single point with band energies, 2 runs (6 atoms, 392 k-points): 10 s (bands at 10 k-points) and 13 s (bands at 16 k-points) on 4 vCPUs (AMD EPYC).", "Together these used 27 vCPU-minutes."]}}